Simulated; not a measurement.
{"material": "amorphous SiO₂/largely crystalline HfO₂ with an oxide layer of Gd", "family": "dipole layers between amorphous silica and largely crystalline hafnia", "design": {"dopant": "Gd", "codopant": null, "share": 50}, "added_cations_1e14_per_cm2": {"Gd": 7.26}, "method": "Learned potentials made this structure. NEP89 quenched the two films, and PET-MAD relaxed them, and then, with every mass set to 25 u, melted the middle of the stack at 5000 K, held it at 3200 K for 4.5 ps, cooled it to 1400 K in 9 ps and then to 100 K, and relaxed it. r²SCAN in VASP at 420 eV (PAW, Γ point, dipole correction) then relaxed it for up to 12 steps, towards 0.12 eV/Å. Atoms tagged 0 stayed where the potentials put them, and those tagged 2 moved as one body. A threshold shift is the vacuum step of a blank, which is the same stack with a layer of HfO₂, less this stack's. The learned potential is poor for open 4f shells, so it melted Y in place of Gd, and only the DFT relaxation tells the two apart. There Gd is trivalent, with its 4f electrons held in the core, so their levels are left out of the gap. Our DFT code has no PAW file of Eu, Gd or Yb with 4f in the core, so VASP calculated these cells. The undoped ones are our DFT code's.", "check_against_measurements": "This method missed its check: for six elements, differences between mean shifts were 0.32 V off, where 0.25 was allowed and predicting no change gives 0.44. That supports a large change's direction, and not its size. The other quantities are unchecked. Measured with Gd alone, in other stacks: about −0.35 V from a cap of unknown dose, though +0.11 V without the gate's silicon overlayer (Caraveo-Frescas et al., Applied Physics Letters, 2012).", "limits": "There is no silicon channel, gate metal or fixed charge, and the layer was put at the interface by hand. The potentials have no explicit long-range electrostatics. PET-MAD's energies favour large dipoles more than r²SCAN's do, so it probably exaggerates differences between layers. The slab's free faces can set its gap. The melt's height is fixed by an assumed volume for each oxide, which the added thickness mostly repeats.", "note": "This is one small glass. Its step scatters from glass to glass by 0.6 to 1.2 V, depending on the layer, so only the mean of many is a prediction. A state's shares are of its weight inside VASP's PAW spheres, and another division would give other shares.", "zero_of_the_shifts": "The blank only adds HfO₂ to HfO₂, which should shift nothing, yet its vacuum step lies 0.26 ± 0.05 V from that of the stack with no layer, for an unknown cause. So the zero of these shifts is unsure by about that much, and those from the blank were mostly more negative than the measured ones.", "threshold_shift_of_all_cells_V": {"mean": -0.396, "standard_error": 0.07, "cells": 127, "mean_from_the_stack_with_no_layer": -0.132}, "r2SCAN": {"vacuum_step_hafnia_less_silica_eV": -1.456, "slab_gap_eV": 4.335, "highest_filled_state_shares": {"O": 0.88, "Si": 0.0, "Hf": 0.06, "Gd": 0.06}, "lowest_empty_state_shares": {"O": 0.21, "Si": 0.01, "Hf": 0.1, "Gd": 0.68}, "threshold_shift_V": -0.399, "largest_force_left_eV_per_angstrom": 0.147, "dopants": {"Gd": {"effective_coordination_number": 5.33, "oxygen_bond_angstrom": 2.288, "share_of_its_oxygens_on_Si": 0.62, "share_of_its_oxygens_on_Hf": 0.55}}, "Si_O_Si_bridges": 39, "oxygens_on_one_Si": 18, "O_O_bonds": 0}, "structure_from_the_learned_potentials": {"cell_angstrom": [10.5, 10.5, 29.0], "elements": "O O O O O O O O O O Si O O Si O Si O Si Si Si O O Si O Si Si O O O O O O O O O Si Si Si Si O O O O Si Si Si Si O O O O O O Si O Si Si Si O Si Si O O O Si O O O O O O O Hf O O Hf O O O Hf Hf O Hf O Hf Hf Hf Hf O Hf O O Hf O O O Hf Hf Hf O O O O O O O O O O O O Hf Hf O Hf Hf O O O Hf O O Hf O O O O O Hf O O O O O O Hf O O Hf O O O O Hf O O Gd Gd Gd O Gd Gd O O Gd O Gd O O Gd O O O O", "tags": "00000010100110011001011100111000000101111111001101010010101110101011111111121122221111221121212211222221111222121122121111112121212212212211222211111111111111111111", "positions_angstrom": [[5.554, 1.892, 6.071], [6.562, 4.452, 5.563], [10.26, 9.547, 7.509], [0.335, 1.472, 8.627], [4.855, 10.169, 7.436], [3.696, 0.195, 5.095], [8.987, 2.71, 11.958], [0.95, 10.071, 5.182], [10.036, 7.463, 11.374], [6.982, 8.707, 7.537], [5.445, 3.518, 6.365], [4.061, 6.894, 11.0], [2.79, 0.489, 11.987], [2.313, 3.588, 5.999], [0.058, 5.784, 7.774], [4.345, 6.413, 9.428], [0.86, 4.819, 10.048], [0.138, 5.9, 6.16], [1.889, 1.726, 8.231], [10.32, 0.771, 16.515], [4.656, 7.613, 8.341], [1.312, 7.421, 9.463], [3.32, 8.265, 15.058], [7.838, 3.851, 9.762], [2.177, 0.62, 5.555], [10.296, 10.442, 8.837], [6.478, 3.492, 11.956], [0.342, 9.761, 16.892], [7.072, 1.37, 10.649], [8.821, 9.131, 5.478], [3.919, 3.954, 5.907], [5.776, 3.847, 7.955], [0.394, 7.495, 5.81], [2.238, 0.575, 7.163], [6.264, 9.827, 5.295], [2.129, 9.806, 12.848], [7.304, 8.705, 5.923], [2.564, 1.931, 11.275], [1.316, 5.866, 8.96], [5.019, 2.949, 14.061], [8.693, 0.063, 9.17], [5.82, 5.655, 9.625], [1.901, 8.505, 11.898], [4.992, 3.484, 12.529], [7.601, 5.665, 6.005], [6.919, 4.729, 8.759], [7.472, 10.348, 10.215], [0.705, 10.128, 13.56], [7.612, 5.646, 7.628], [4.585, 5.061, 12.8], [9.173, 5.46, 5.559], [7.95, 9.407, 11.414], [2.057, 3.175, 7.546], [10.387, 9.056, 5.966], [0.497, 9.755, 10.12], [5.102, 0.3, 5.951], [4.62, 6.683, 12.515], [5.566, 8.991, 8.301], [3.005, 5.696, 8.79], [0.783, 8.262, 10.726], [7.651, 2.819, 11.058], [7.103, 7.134, 5.468], [9.792, 1.407, 17.948], [1.957, 2.213, 5.133], [0.736, 5.02, 14.768], [1.336, 4.87, 5.649], [6.076, 9.631, 9.694], [6.061, 7.381, 12.715], [3.89, 2.831, 11.588], [10.102, 6.086, 15.301], [2.652, 1.712, 9.658], [3.214, 9.528, 14.048], [4.68, 3.21, 18.672], [0.001, 4.261, 18.407], [8.262, 7.102, 20.171], [1.267, 7.296, 22.373], [1.925, 7.957, 15.828], [1.307, 6.704, 20.213], [8.267, 5.93, 23.848], [10.017, 4.631, 23.477], [4.769, 2.047, 22.376], [4.769, 5.927, 23.845], [9.964, 5.868, 19.701], [8.256, 1.792, 20.191], [1.525, 3.272, 17.519], [8.093, 8.265, 18.369], [6.515, 9.88, 23.475], [6.52, 4.634, 23.476], [3.09, 7.148, 18.222], [6.511, 0.452, 19.677], [6.516, 8.407, 22.083], [2.88, 4.408, 18.512], [1.266, 2.045, 22.377], [1.084, 9.711, 19.601], [1.266, 8.736, 23.898], [8.265, 0.678, 23.852], [4.755, 8.469, 18.45], [10.041, 0.561, 19.844], [10.015, 9.881, 23.476], [3.018, 3.156, 22.091], [10.017, 3.157, 22.089], [8.264, 8.736, 23.895], [4.77, 3.487, 23.902], [6.454, 9.594, 18.07], [4.758, 9.844, 19.949], [4.787, 7.166, 20.191], [4.774, 4.618, 20.17], [4.764, 0.678, 23.847], [10.017, 8.407, 22.086], [3.017, 8.408, 22.085], [6.252, 5.736, 15.199], [8.266, 7.295, 22.37], [3.176, 5.891, 19.812], [8.419, 9.819, 19.633], [4.766, 7.295, 22.371], [3.018, 4.631, 23.478], [8.312, 8.264, 16.405], [1.268, 5.926, 23.846], [3.823, 7.058, 13.976], [6.54, 5.671, 19.756], [3.095, 9.683, 18.086], [4.561, 3.322, 16.597], [1.47, 8.415, 18.043], [6.438, 7.064, 18.219], [8.268, 3.488, 23.902], [8.386, 8.126, 13.89], [10.014, 5.878, 21.89], [8.342, 4.66, 19.872], [8.267, 2.044, 22.377], [6.378, 4.312, 18.3], [1.266, 3.485, 23.905], [3.01, 0.629, 21.891], [4.749, 1.817, 20.216], [3.017, 5.88, 21.891], [10.013, 0.629, 21.892], [2.933, 0.512, 19.688], [4.767, 8.735, 23.899], [6.514, 0.629, 21.891], [8.127, 7.518, 12.111], [10.096, 7.387, 18.301], [1.264, 0.676, 23.85], [6.519, 5.879, 21.888], [6.52, 3.158, 22.088], [3.016, 9.882, 23.476], [10.245, 3.763, 14.277], [1.24, 2.538, 11.987], [4.185, 4.832, 15.129], [8.238, 4.872, 14.66], [0.011, 4.629, 11.919], [7.795, 3.163, 15.997], [6.071, 2.026, 15.888], [10.282, 1.664, 13.543], [0.935, 1.865, 16.066], [1.215, 1.73, 20.264], [10.139, 8.459, 15.132], [9.287, 0.552, 15.291], [6.558, 7.81, 15.175], [1.468, 5.452, 13.42], [2.93, 1.91, 18.254], [8.26, 3.155, 18.306], [8.52, 5.559, 12.578], [6.306, 1.744, 18.112], [1.851, 4.523, 15.894], [4.591, 8.414, 16.081]]}, "structure_after_r2SCAN": {"cell_angstrom": [10.5, 10.5, 29.0], "elements": "O O O O O O O O O O Si O O Si O Si O Si Si Si O O Si O Si Si O O O O O O O O O Si Si Si Si O O O O Si Si Si Si O O O O O O Si O Si Si Si O Si Si O O O Si O O O O O O O Hf O O Hf O O O Hf Hf O Hf O Hf Hf Hf Hf O Hf O O Hf O O O Hf Hf Hf O O O O O O O O O O O O Hf Hf O Hf Hf O O O Hf O O Hf O O O O O Hf O O O O O O Hf O O Hf O O O O Hf O O Gd Gd Gd O Gd Gd O O Gd O Gd O O Gd O O O O", "tags": "00000010100110011001011100111000000101111111001101010010101110101011111111121122221111221121212211222221111222121122121111112121212212212211222211111111111111111111", "positions_angstrom": [[5.554, 1.892, 6.071], [6.562, 4.452, 5.563], [10.26, 9.547, 7.509], [0.335, 1.472, 8.627], [4.855, 10.169, 7.436], [3.696, 0.195, 5.095], [9.103, 2.692, 11.843], [0.95, 10.071, 5.182], [10.1, 7.44, 11.302], [6.982, 8.707, 7.537], [5.445, 3.518, 6.365], [3.994, 6.895, 10.906], [2.84, 0.475, 11.9], [2.313, 3.588, 5.999], [0.058, 5.784, 7.774], [4.344, 6.391, 9.371], [0.986, 4.753, 9.968], [0.138, 5.9, 6.16], [1.889, 1.726, 8.231], [10.41, 0.794, 16.338], [4.656, 7.613, 8.341], [1.378, 7.392, 9.402], [3.303, 8.294, 14.945], [7.824, 3.823, 9.735], [2.177, 0.62, 5.555], [10.296, 10.442, 8.837], [6.589, 3.47, 12.042], [0.332, 9.795, 16.824], [7.089, 1.358, 10.689], [8.821, 9.131, 5.478], [3.919, 3.954, 5.907], [5.776, 3.847, 7.955], [0.394, 7.495, 5.81], [2.238, 0.575, 7.163], [6.264, 9.827, 5.295], [2.151, 9.799, 12.744], [7.304, 8.705, 5.923], [2.666, 1.931, 11.21], [1.366, 5.838, 8.894], [4.864, 2.942, 13.929], [8.702, 0.05, 9.198], [5.827, 5.656, 9.622], [1.972, 8.474, 11.816], [5.032, 3.491, 12.423], [7.601, 5.665, 6.005], [6.919, 4.729, 8.759], [7.477, 10.336, 10.24], [0.708, 10.082, 13.425], [7.612, 5.646, 7.628], [4.595, 5.064, 12.628], [9.173, 5.46, 5.559], [7.954, 9.355, 11.414], [2.057, 3.175, 7.546], [10.387, 9.056, 5.966], [0.547, 9.738, 10.079], [5.102, 0.3, 5.951], [4.63, 6.685, 12.382], [5.566, 8.991, 8.301], [3.044, 5.667, 8.674], [0.844, 8.241, 10.656], [7.71, 2.812, 11.046], [7.103, 7.134, 5.468], [10.011, 1.639, 17.727], [1.957, 2.213, 5.133], [0.734, 4.984, 14.78], [1.336, 4.87, 5.649], [6.082, 9.634, 9.694], [6.092, 7.347, 12.509], [4.034, 2.795, 11.405], [10.108, 6.082, 15.221], [2.695, 1.678, 9.61], [3.227, 9.561, 13.948], [4.671, 3.331, 18.454], [-0.031, 4.382, 18.285], [8.239, 7.291, 19.912], [1.268, 7.468, 22.082], [1.906, 7.952, 15.677], [1.307, 6.954, 19.869], [8.268, 6.103, 23.558], [10.018, 4.803, 23.187], [4.77, 2.219, 22.085], [4.77, 6.1, 23.554], [9.93, 6.002, 19.443], [8.278, 1.937, 19.934], [1.428, 3.163, 17.51], [8.067, 8.416, 18.105], [6.516, 10.052, 23.184], [6.521, 4.807, 23.185], [3.119, 7.176, 17.959], [6.516, 0.588, 19.429], [6.516, 8.58, 21.792], [2.777, 4.366, 18.453], [1.267, 2.218, 22.086], [1.089, 9.84, 19.462], [1.267, 8.908, 23.607], [8.266, 0.85, 23.562], [4.746, 8.575, 18.22], [10.069, 0.694, 19.59], [10.016, 10.054, 23.185], [3.019, 3.329, 21.801], [10.018, 3.33, 21.799], [8.265, 8.909, 23.604], [4.771, 3.66, 23.612], [6.423, 9.72, 17.858], [4.763, 9.99, 19.704], [4.773, 7.302, 19.933], [4.777, 4.775, 19.913], [4.764, 0.85, 23.557], [10.018, 8.579, 21.795], [3.018, 8.581, 21.795], [6.148, 5.734, 15.023], [8.267, 7.468, 22.08], [3.163, 5.973, 19.547], [8.453, 10.008, 19.29], [4.767, 7.468, 22.08], [3.019, 4.803, 23.187], [8.239, 8.434, 16.16], [1.269, 6.099, 23.555], [3.887, 7.121, 13.846], [6.513, 5.835, 19.482], [3.042, 9.696, 17.933], [4.556, 3.414, 16.432], [1.448, 8.426, 17.976], [6.429, 7.199, 17.935], [8.269, 3.66, 23.612], [8.422, 7.728, 13.766], [10.015, 6.051, 21.6], [8.297, 4.853, 19.631], [8.268, 2.217, 22.087], [6.353, 4.453, 18.066], [1.267, 3.657, 23.615], [3.01, 0.802, 21.6], [4.759, 1.955, 19.983], [3.018, 6.052, 21.601], [10.014, 0.801, 21.602], [2.955, 0.583, 19.458], [4.767, 8.908, 23.608], [6.515, 0.802, 21.601], [8.151, 7.406, 11.928], [10.033, 7.47, 18.012], [1.265, 0.849, 23.559], [6.52, 6.052, 21.597], [6.521, 3.33, 21.798], [3.016, 10.055, 23.185], [10.239, 3.8, 14.18], [1.389, 2.583, 11.96], [3.975, 4.837, 14.933], [8.189, 4.969, 14.424], [0.147, 4.632, 11.862], [7.764, 3.211, 15.74], [6.027, 2.051, 15.681], [10.35, 1.682, 13.475], [1.042, 1.832, 15.814], [1.223, 1.934, 19.947], [10.137, 8.435, 14.997], [9.312, 0.568, 15.181], [6.475, 7.806, 14.968], [1.656, 5.375, 13.52], [3.004, 1.907, 17.996], [8.253, 3.309, 18.054], [8.55, 5.459, 12.274], [6.313, 1.878, 17.91], [1.76, 4.461, 15.95], [4.557, 8.494, 15.966]]}, "run_times": ["melt and quench of 2 cells with the learned potential PET-MAD, 64 runs (164 atoms): 2,354 to 4,982 s each on 4 vCPUs (AMD EPYC, Intel Xeon).", "r²SCAN relaxation in VASP, 128 runs (164 atoms): 1,077 to 14,718 s each on 16 vCPUs (AMD EPYC, Intel Xeon).", "HSE06 single point in VASP, 4 runs (164 atoms): 1,086 to 1,858 s each on 16 vCPUs (AMD EPYC)."]}